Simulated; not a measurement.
{"formula": "CaB2O(OH)6·2H2O", "space_group": "P-1", "property": "Seebeck coefficient against doping and temperature", "of": {"carriers": "electrons"}, "method": {"name": "Boltzmann equation at a constant relaxation time, on HSE06's bands with spin–orbit coupling, as our own script fitted them to its levels and r²SCAN's", "program": "The DFT code and BoltzTraP2 26.3.1", "known_error": "In our only tests with gaps over 1 eV in r²SCAN, on three oxides and TiCoSb, whose gaps reach 2.2 eV, it fell short of all 14 measured coefficients, typically by a third."}, "notes": ["BoltzTraP2 interpolated the bands from 164 k-points that symmetry leaves distinct, and misses further points near the edges by about 1 meV.", "Each mass is that of one parabolic band with as many electrons and the same conductivity or Seebeck coefficient.", "The values without an axis are for grains of all orientations side by side. In so low a symmetry the axes are the conductivity's principal ones, which are found anew at each doping and temperature.", "While one sign of carrier conducts, the coefficient depends on how the relaxation time changes with energy, and not on its length. The second set of values has scattering in proportion to the density of states, which in doped crystals missed measurements by more, nearly always falling short, and sometimes had the wrong sign.", "The highest power factor is sought among the dopings of 10¹⁷ to 10²¹ per cm³ that give the coefficient the carriers' own sign, and leave the Fermi level within 0.5 eV of the gap.", "Doping only moves the Fermi level in the static crystal's bands, which is crude at 10²¹ per cm³. Phonon drag and polarons are left out, and whether the crystal can be so doped or so heated isn't calculated.", "The remaining notes are on the crystal's structure and ground state.", "The gap in r²SCAN+rVV10 is typically 20 to 30% too narrow, by our tests."], "caution": "Some of these results are doubtful; see the notes after them.", "values": {"net_doping_per_cm3": [1e+18, 1e+19, 1e+20, 1e+21], "seebeck_coefficient_microvolt_per_K": {"300 K": [-417, -225, -75, null], "600 K": [-508, -312, -134, null], "900 K": [-561, -364, -178, null]}, "seebeck_coefficient_with_scattering_by_density_of_states_microvolt_per_K": {"300 K": [-367, -181, -50, null], "600 K": [-458, -264, -96, null], "900 K": [-510, -314, -133, null]}, "seebeck_coefficient_by_axis_microvolt_per_K": {"best conducting": {"300 K": [-417, -225, -75, null], "600 K": [-508, -312, -135, null], "900 K": [-561, -364, -178, null]}, "second": {"300 K": [-417, -225, -76, null], "600 K": [-508, -312, -135, null], "900 K": [-562, -365, -179, null]}, "third": {"300 K": [-417, -225, -75, null], "600 K": [-507, -311, -134, null], "900 K": [-560, -363, -177, null]}}, "conductivity_over_relaxation_time_1e18_per_ohm_m_s": {"300 K": [0.05, 0.5, 4.8, null], "600 K": [0.049, 0.48, 4.7, null], "900 K": [0.047, 0.47, 4.6, null]}, "conductivity_over_relaxation_time_by_axis_1e18_per_ohm_m_s": {"best conducting": {"300 K": [0.053, 0.52, 5.1, null], "600 K": [0.051, 0.51, 5.0, null], "900 K": [0.05, 0.49, 4.8, null]}, "second": {"300 K": [0.05, 0.5, 4.8, null], "600 K": [0.049, 0.49, 4.7, null], "900 K": [0.047, 0.47, 4.6, null]}, "third": {"300 K": [0.047, 0.47, 4.5, null], "600 K": [0.046, 0.46, 4.4, null], "900 K": [0.044, 0.44, 4.3, null]}}, "fermi_level_above_the_conduction_band_bottom_eV": {"300 K": [-0.06, 0.01, 0.13, null], "600 K": [-0.17, -0.05, 0.12, null], "900 K": [-0.31, -0.13, 0.09, null]}, "conductivity_mass_in_electron_masses": {"300 K": [0.56, 0.57, 0.59, null], "600 K": [0.58, 0.58, 0.6, null], "900 K": [0.6, 0.6, 0.61, null]}, "seebeck_mass_in_electron_masses": {"300 K": [0.55, 0.55, 0.56, null], "600 K": [0.56, 0.56, 0.56, null], "900 K": [0.56, 0.56, 0.57, null]}, "highest_power_factor_over_relaxation_time_1e10_W_per_m_K2_s": {"300 K": 3.1, "600 K": 8.5, "900 K": 15}, "doping_at_that_power_factor_per_cm3": {"300 K": 4e+19, "600 K": 1e+20, "900 K": 2e+20}, "seebeck_coefficient_at_that_power_factor_microvolt_per_K": {"300 K": -130, "600 K": -134, "900 K": -138}, "gap_of_these_bands_eV": 7.27}, "structure": {"cell": {"a": 6.451, "b": 7.709, "c": 8, "alpha": 68.81, "beta": 68.27, "gamma": 74.08}, "sites": [["Ca", "2i", 0.0952, 0.501, 0.2366], ["H", "2i", 0.0873, 0.1766, 0.6062], ["H", "2i", 0.1525, 0.7513, 0.4205], ["H", "2i", 0.2106, 0.1952, 0.0451], ["H", "2i", 0.1781, 0.8999, 0.0422], ["H", "2i", 0.2625, 0.9954, 0.2731], ["H", "2i", 0.3063, 0.934, 0.4763], ["H", "2i", 0.3805, 0.982, 0.6937], ["H", "2i", 0.4078, 0.2663, 0.7043], ["H", "2i", 0.3975, 0.4197, 0.4464], ["H", "2i", 0.5083, 0.3243, 0.9939], ["B", "2i", 0.1244, 0.8219, 0.8435], ["B", "2i", 0.3499, 0.4991, 0.7926], ["O", "2i", 0.0138, 0.7068, 0.4422], ["O", "2i", 0.1186, 0.0944, 0.1175], ["O", "2i", 0.1522, 0.6461, 0.8058], ["O", "2i", 0.2061, 0.784, 0.006], ["O", "2i", 0.2412, 0.9692, 0.6814], ["O", "2i", 0.3016, 0.3845, 0.6995], ["O", "2i", 0.3557, 0.3832, 0.9857], ["O", "2i", 0.3619, 0.9123, 0.3503], ["O", "2i", 0.4319, 0.4363, 0.3124]], "relaxed_in": "r²SCAN+rVV10", "starting_structure": "a measured one from the Crystallography Open Database"}, "ground_state": {"method": "r²SCAN+rVV10", "program": "dft", "energy_above_hull_meV_per_atom": 0, "magnetic_order": "none"}, "notes_on_the_results": {"notes": ["The bands are r²SCAN's, corrected by a fit to HSE06's own levels at 37 k-points. Near the edges the fit misses a point that is left out of it by about 1 meV, on average.", "The bands have a gap of 7.27 eV, against a gap of 6.00 eV in r²SCAN with spin–orbit coupling.", "Within 0.3 eV of their bottom, the conduction bands have minima at Γ (one valley).", "A null Seebeck coefficient at one doping is where the Fermi level would lie over 0.5 eV beyond the gap, which wasn't calculated."]}, "run_times": {"this_property": ["r²SCAN single point, 2 runs (44 atoms): 8 s (36 k-points) and 16 s (120 k-points) on 16 vCPUs (AMD EPYC).", "r²SCAN single point with band energies, 2 runs (44 atoms, 36 k-points): 9 s (bands at 29 k-points) and 25 s (bands at 144 k-points) on 16 vCPUs (AMD EPYC).", "r²SCAN+SOC single point with band energies, 6 runs (44 atoms, 36 k-points): from 23 s (bands at 7 k-points) to 54 s (bands at 56 k-points) on 16 vCPUs (AMD EPYC), summing to 3.6 min.", "Gaussian-process model of a hybrid's correction to the bands, 3 runs: 1 to 2 s each on 4 vCPUs (AMD EPYC), summing to 4 s.", "HSE06+SOC single point with band energies, 3 runs (44 atoms, 12 k-points, light settings): from 60 s (bands at 9 k-points) to 73 s (bands at 12 k-points) on 32 vCPUs (AMD EPYC), summing to 3.3 min.", "BoltzTraP2, band interpolation and Boltzmann transport (44 atoms, 13 bands, 164 irreducible k-points): 6 s on 4 vCPUs (AMD EPYC).", "BoltzTraP2, band interpolation and search for valleys (44 atoms, 13 bands, 164 irreducible k-points): 3 s on 4 vCPUs (AMD EPYC).", "Together these used 3.0 vCPU-hours."]}}